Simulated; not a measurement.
{"formula": "SrGaSbO5", "space_group": "C2/c", "property": "spin–orbit splittings at the band edges", "method": {"name": "r²SCAN with spin–orbit coupling", "program": "dft", "known_error": "In our tests on 11 semiconductors with no atom heavier than tellurium, r²SCAN's split-off energies were typically 5% under the measured ones (in Carrier and Wei, arXiv:cond-mat/0403409), while its gaps are usually too narrow, and its spin splittings have had only one test against measurement (Sakano et al., arXiv:1205.3005)."}, "notes": ["The bands, and so the gap, were made self-consistent with spin–orbit coupling, with no atom moved.", "The crystal has an inversion, which with time reversal keeps every level twofold, so no band's spins are split.", "Coordinates of k are in the reciprocal axes of the conventional cell.", "The remaining notes are on the crystal's structure and ground state.", "The gap in r²SCAN is typically 20 to 30% too narrow, by our tests."], "structure": {"cell": {"a": 6.868, "b": 9.275, "c": 7.376, "beta": 113.97}, "sites": [["Sr", "4e", 0, 0.3346, 0.25], ["Ga", "4e", 0, 0.6893, 0.25], ["Sb", "4a", 0, 0, 0], ["O", "4e", 0, 0.0699, 0.25], ["O", "8f", 0.0993, 0.1987, 0.5994], ["O", "8f", 0.1979, 0.4389, 0.9188]], "relaxed_in": "r²SCAN", "starting_structure": "a calculated one from the Alexandria database"}, "values": {"r²SCAN_gap_without_the_coupling_eV": 3.05, "r²SCAN_gap_with_the_coupling_eV": 3.06, "valence_top_at": "near k = (0.33, 0, −0.17)", "conduction_bottom_at": "Γ", "valence_spin_splitting_meV": 0, "valence_spin_splitting_coefficient_α_eV_Å": 0, "conduction_spin_splitting_meV": 0, "conduction_spin_splitting_coefficient_α_eV_Å": 0}, "ground_state": {"method": "r²SCAN", "program": "dft", "energy_above_hull_meV_per_atom": 0, "magnetic_order": "none"}, "notes_on_the_results": {"notes": ["Without the coupling, neither edge is a threefold level that lies clear of the other bands, so no split-off energy is given."]}, "run_times": {"this_property": ["r²SCAN+SOC single point with band energies (16 atoms, 45 k-points, with a search for the band edges over many further k-points): 23 s on 16 vCPUs (AMD EPYC)."]}}